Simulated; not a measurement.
{"formula": "YNi5P3", "space_group": "Cmcm", "property": "relaxed structure and formation energy", "method": {"name": "r²SCAN", "program": "dft", "known_error": "On compounds other than oxides and halides in our tests, it missed measured formation enthalpies by 0.06 eV per atom and volumes by 1.6% on average. Its competing phases and elements may have used any of our builds. Put on one zero, their energies agreed within 0.13 meV per atom in nine of ten, but about one magnetic run in fifty ended in another state."}, "notes": ["A learned potential took the relaxation's first steps, and DFT finished it. No distortion of lower symmetry was looked for, except any that an order of spins or orbitals brings, so the crystal may be unstable against one.", "The hull is built from a list of measured and predicted phases of these elements, in the same method. Most of those were relaxed by a learned potential and then loosely by DFT, which in a few left the potential's cell as it was.", "In our tests the cohesive energies of 22 transition metals missed by 0.4 eV per atom on average, and a compound carries its elements' errors in proportion.", "The states at the Fermi level are averaged over about 0.1 eV.", "A label such as Ni1 counts that element's sites, in the structure's order.", "The formation energy is relative to hcp Y (ferromagnetic in r²SCAN, unlike the real metal; the moments lower that metal by about 40 meV per Y atom), ferromagnetic fcc Ni and black P (measured enthalpies usually start from red P or else from white P, which lies higher).", "Our list of phases has no other structure of this formula, so none was compared."], "values": {"formation_energy_eV_per_atom": -0.829, "energy_above_hull_meV_per_atom": 23, "cohesive_energy_eV_per_atom": 5.0, "band_gap_eV": 0.0, "states_at_fermi_level_per_eV_per_atom": 0.53, "unenhanced_sommerfeld_coefficient_mJ_per_K2_per_mol_of_atoms": 1.25, "density_g_per_cm3": 6.82, "volume_Å3_per_atom": 12.86, "magnetic_order": "none", "dimensions_of_bonding": 3, "is_polar": false, "nearest_neighbours_Å": {"Ni–P": 2.12, "Y–P": 2.99}, "neighbours": {"Y": "7 P (4 at 2.99, 2 at 3.11 and 1 at 3.21 Å), 12 Ni at 3.12 to 3.56 Å and 2 Y at 3.54 Å", "Ni1": "4 P at 2.29 Å and 6 Ni (2 at 2.46 and 4 at 2.48 Å)", "Ni2": "4 P (1 at 2.12, 1 at 2.22 and 2 at 2.39 Å), 5 Ni (1 at 2.46, 2 at 2.62 and 2 at 2.67 Å) and 2 Y at 3.12 Å [NiP₄ tetrahedron, uneven bonds, angles 95 to 125°]", "Ni3": "4 P (1 at 2.26 and 3 at 2.27 Å), 5 Ni (1 at 2.37, 2 at 2.48 and 2 at 2.62 Å) and 2 Y at 3.22 Å", "P1": "6 Ni (2 at 2.22 and 4 at 2.27 Å) and 3 Y (2 at 3.11 and 1 at 3.21 Å)", "P2": "7 Ni at 2.12 to 2.39 Å and 2 Y at 2.99 Å"}, "lowest_mixture_of_other_formulas": [{"formula": "Y2Ni12P7", "space_group": "P-6", "share_of_atoms": 0.729, "formation_energy_eV_per_atom": -0.808, "structure_is_from": "the Materials Project"}, {"formula": "Y6Ni20P13", "space_group": "P-6", "share_of_atoms": 0.271, "formation_energy_eV_per_atom": -0.968, "structure_is_from": "the Materials Project"}], "energy_above_that_mixture_meV_per_atom": 23}, "structure": {"cell": {"a": 3.544, "b": 11.535, "c": 11.329}, "sites": [["Y", "4c", 0, 0.16, 0.25], ["Ni", "4a", 0, 0, 0], ["Ni", "8f", 0, 0.2005, 0.5727], ["Ni", "8f", 0, 0.4508, 0.1453], ["P", "4c", 0, 0.8821, 0.25], ["P", "8f", 0, 0.3819, 0.542]], "relaxed_in": "r²SCAN", "before_relaxation": {"source": "a calculated one from the Alexandria database", "space_group": "Cmcm", "cell": {"a": 3.563, "b": 11.641, "c": 11.438}, "sites": [["Y", "4c", 0, 0.1579, 0.25], ["Ni", "4a", 0, 0, 0], ["Ni", "8f", 0, 0.201, 0.5728], ["Ni", "8f", 0, 0.4496, 0.1454], ["P", "4c", 0, 0.8814, 0.25], ["P", "8f", 0, 0.3824, 0.5428]]}}, "notes_on_the_results": {"notes": ["Through its 7 P, Y shares faces with 2 Y, edges with 14 Ni, and corners with 4 Y and 18 Ni. Through its 4 P, Ni1 shares edges with 2 Y and 8 Ni, and corners with 4 Y and 8 Ni (Ni–P–Ni 128 to 134°). Through its 4 P, Ni2 shares edges with 3 Y and 5 Ni, and corners with 3 Y and 13 Ni (Ni–P–Ni 95 to 139°). Through its 4 P, Ni3 shares edges with 3 Y and 6 Ni, and corners with 4 Y and 10 Ni (Ni–P–Ni 102 to 139°).", "The relaxed crystal is itself among the listed phases, one built by analogy with a form of LaNi₅P₃.", "No lower state came from starting with parallel or opposed spins."]}, "run_times": {"relaxation_and_ground_state": ["The learned potential PET-OMat, first guess at the structure, which DFT may not use (18 atoms): 13 s on 4 vCPUs (AMD EPYC).", "r²SCAN single point, 2 runs (18 atoms): 16 s (180 k-points, light settings) and 24 s (48 k-points, spin-polarised) on 4 vCPUs (AMD EPYC).", "r²SCAN single point, 11 runs: from 9 s (18 atoms, 450 k-points) to 25 s (18 atoms, 180 k-points, spin-polarised, light settings) on 16 vCPUs, summing to 3.0 min.", "r²SCAN relaxation (18 atoms, 192 k-points, 5 steps): 17 s on 16 vCPUs (AMD EPYC).", "r²SCAN single point with band energies (18 atoms, 192 k-points, bands at 198 k-points): 17 s on 16 vCPUs (AMD EPYC).", "Together these used 61 vCPU-minutes."]}}